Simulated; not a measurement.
{"formula": "Ca4HgCdPb2", "space_group": "R-3m", "property": "relaxed structure and formation energy", "method": {"name": "r²SCAN", "program": "our DFT code", "known_error": "On alloys and other crystals with few anions or none in our tests, it missed measured formation enthalpies by 0.05 eV per atom and volumes by 1.5% on average. Its competing phases and elements may have used any of our builds. Put on one zero, their energies agreed within 0.13 meV per atom in nine of ten, but about one magnetic run in fifty ended in another state."}, "notes": ["A learned potential took the relaxation's first steps, and DFT finished it. No distortion of lower symmetry was looked for, except any that an order of spins or orbitals brings, so the crystal may be unstable against one.", "The hull is built from a list of measured and predicted phases of these elements, in the same method. Most of those were relaxed by a learned potential and then loosely by DFT, which in a few left the potential's cell as it was.", "Without spin–orbit coupling, which lowers free atoms of Tl, Pb, Bi and Po, the cohesive energy is too high.", "A label such as Ca1 counts that element's sites, in the structure's order.", "Our list of phases has no other structure of this formula, so none was compared."], "caution": "Some of these results are doubtful; see the notes after them.", "structure": {"cell": {"a": 5.447, "c": 26.66}, "sites": [["Ca", "6c", 0, 0, 0.1238], ["Ca", "6c", 0, 0, 0.374], ["Hg", "3a", 0, 0, 0], ["Cd", "3b", 0, 0, 0.5], ["Pb", "6c", 0, 0, 0.249]], "relaxed_in": "r²SCAN", "before_relaxation": {"source": "a calculated one from the Alexandria database", "space_group": "R-3m", "cell": {"a": 5.486, "c": 26.813}, "sites": [["Ca", "6c", 0, 0, 0.1239], ["Ca", "6c", 0, 0, 0.3741], ["Hg", "3a", 0, 0, 0], ["Cd", "3b", 0, 0, 0.5], ["Pb", "6c", 0, 0, 0.249]]}}, "values": {"formation_energy_eV_per_atom": -0.647, "energy_above_hull_meV_per_atom": 0, "cohesive_energy_eV_per_atom": 2.58, "band_gap_eV": 0.0, "states_at_fermi_level_per_eV_per_atom": null, "unenhanced_sommerfeld_coefficient_mJ_per_K2_per_mol_of_atoms": null, "density_g_per_cm3": 6.46, "volume_Å3_per_atom": 28.54, "magnetic_order": "none", "formation_energy_with_spin_orbit_eV_per_atom": -0.671, "band_gap_with_spin_orbit_eV": 0.0, "states_at_fermi_level_with_spin_orbit_per_eV_per_atom": null, "dimensions_of_bonding": 3, "is_polar": false, "nearest_neighbours_Å": {"Ca–Hg": 3.3, "Ca–Pb": 3.32, "Ca–Cd": 3.35}, "neighbours": {"Ca1": "1 Hg at 3.30 Å, 4 Pb (3 at 3.32 and 1 at 3.34 Å), 3 Cd at 3.35 Å and 6 Ca (3 at 3.85 and 3 at 3.89 Å)", "Ca2": "3 Hg at 3.33 Å, 4 Pb (1 at 3.33 and 3 at 3.35 Å), 1 Cd at 3.36 Å and 6 Ca (3 at 3.82 and 3 at 3.85 Å)", "Hg": "8 Ca (2 at 3.30 and 6 at 3.33 Å) [cube]", "Cd": "8 Ca (6 at 3.35 and 2 at 3.36 Å)", "Pb": "8 Ca at 3.32 to 3.35 Å"}, "shortest_distances_of_other_pairs_Å": {"Cd–Pb": 3.84, "Hg–Pb": 3.87}, "lowest_mixture_of_other_formulas": [{"formula": "Ca2CdPb", "space_group": "Fm-3m", "share_of_atoms": 0.5, "formation_energy_eV_per_atom": -0.586, "structure_is_from": "the Materials Project"}, {"formula": "Ca2HgPb", "space_group": "Fm-3m", "share_of_atoms": 0.5, "formation_energy_eV_per_atom": -0.706, "structure_is_from": "the Materials Project"}], "energy_above_that_mixture_meV_per_atom": 0}, "notes_on_the_results": {"notes": ["The values with spin–orbit coupling rest on a further run, with no atom moved. All the others leave it out. In our tests on six compounds, our DFT code and VASP differed by 0.01 eV per atom on average in the coupling's effect on the formation energy. Its states at the Fermi level have no value with spin–orbit coupling, since the further runs, on their own k-points, don't agree well enough with the ground state.", "The formation energy is relative to fcc Ca, solid Hg, hcp Cd and fcc Pb.", "No moments survive from a start with parallel spins.", "It has no gap, as the valence and conduction bands overlap, by at least 0.08 eV.", "With spin–orbit coupling it has no gap, as the valence and conduction bands touch. Without it there is none, as they overlap by at least 0.08 eV.", "Its bands, in r²SCAN, touch or overlap only slightly, and that functional can close a real gap.", "No value is given for the states at the Fermi level or the Sommerfeld coefficient, since the k-mesh may be too coarse for them."]}, "run_times": {"relaxation_and_ground_state": ["The learned potential PET-MAD, first guess at the structure, which DFT may not use (8 atoms): 16 s on 4 vCPUs (AMD EPYC).", "Our DFT code, r²SCAN single point, 4 runs (8 atoms): from 14 s (196 k-points, light settings) to 31 s (500 k-points) on 4 vCPUs (Intel Xeon), summing to 89 s.", "Our DFT code, r²SCAN relaxation (8 atoms, 196 k-points, 4 steps): 9 s on 16 vCPUs (Intel Xeon).", "Our DFT code, r²SCAN single point with band energies, 3 runs (8 atoms, 196 k-points): from 36 s (bands at 56 k-points) to 48 s (bands at 98 k-points) on 4 vCPUs (Intel Xeon), summing to 2.0 min.", "Our DFT code, r²SCAN single point with band energies (8 atoms, 196 k-points, bands at 397 k-points): 13 s on 16 vCPUs (Intel Xeon).", "Our DFT code, r²SCAN single point with density of states (8 atoms, 108 k-points, 864-point k-mesh for the density of states): 35 s on 4 vCPUs (Intel Xeon).", "Our DFT code, r²SCAN+SOC single point with density of states (8 atoms, 108 k-points, 864-point k-mesh for the density of states): 60 s on 16 vCPUs (Intel Xeon).", "Our DFT code, r²SCAN+SOC single point with band energies (8 atoms, 108 k-points, bands at 11 k-points): 14 s on 16 vCPUs (Intel Xeon).", "Together these used 43 vCPU-minutes."]}}